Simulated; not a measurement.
{"material": "amorphous Ta₀.₉Lu₀.₁O₂.₄ on GaN", "family": "amorphous insulators on GaN and silicon carbide", "design": {"channel": "GaN", "host": "Ta", "guest": "Lu", "share": 0.1, "nitrogen": 0}, "what": "one cell of amorphous Ta₀.₉Lu₀.₁O₂.₄", "formula": "Lu3Ta27O72", "method": "Quenched from the melt with the learned potential PET-MAD, which also gave the vibrations, and relaxed with its cell in r²SCAN (our DFT code). The gap with vibrations is from one snapshot, so its difference from the gap at rest is noisy. A gap is at Γ. It passes over one filled level for every 20 anions, and up to as many empty ones that are spread over fewer than ten atoms. The optical permittivity is from r²SCAN in VASP.", "check_against_measurements": {"summary": "Barriers for holes were compared with 18 photoemission values from three groups, mostly of simple oxides on GaN. A change of insulator within one group's values was 0.63 eV off, against 1.03 eV for predicting no change, but among the metal oxides alone it was hardly better than predicting no change. Barriers for electrons failed the same check (1.6 eV off, no better than no change), and oxynitrides, the interface's own dipole and the other properties are unchecked.", "properties": {"barrier for holes": {"bar": "missed, with an error in a change of 0.63 eV, where 0.5 was allowed and predicting no change gives 1.03", "least_change_taken_as_resolved": "0.65 eV"}}, "failed": {"barrier for electrons": "an error in a change of 1.63 eV, against a bar of 0.50 and 1.60 for predicting no change"}}, "known_limit": "Against 12 measured cases on GaN and SiC, ten of this method's conduction edges were within about 0.8 eV, as often high as low. MgO's was about 3 eV too low, and that of an oxide of Al and Ti 1.5 eV too high. So a change in the barrier for electrons between insulators was no better than predicting none.", "caveats": ["By our own rule, a cell is partly crystallised if its cations' strongest Bragg peak is over half a perfect crystal's. Glassy ones have 0.15 to 0.4 of it, and some lie between.", "The hybrid's gaps of these glasses can miss those of real films by about 2 eV either way. Silica's is 9.9 eV against a measured 8.9 (Afanas'ev and Stesmans, 2000), and MgO's barriers on GaN are 2.3 eV for holes and 0.1 for electrons, against a measured 1.2 and 2.8 (Supardan and colleagues, 2019)."], "quench_ps": 14.1, "partly_crystallised": false, "density_g_cm3": 6.876, "optical_permittivity_zz": 3.8, "gap_ev": {"r2scan": 4.173, "hse06": 5.233, "dielectric_dependent_pbe0": 6.122, "dielectric_dependent_pbe0_with_vibrations": 5.767}, "cations": {"Lu": {"anions_around": 5.667, "median_bond_angstrom": 2.208}, "Ta": {"anions_around": 5.519, "median_bond_angstrom": 1.953}}, "largest_force_left_ev_angstrom": 0.011, "structure_from_learned_potential": {"lattice_angstrom": [[11.609, 0.0, 0.0], [0.0, 11.609, 0.0], [0.0, 0.0, 11.609]], "sites_fractional": [["O", 0.2968, 0.5911, 0.8035], ["Ta", 0.7334, 0.6124, 0.3334], ["Ta", 0.9657, 0.8188, 0.2155], ["O", 0.0982, 0.7338, 0.2391], ["Ta", 0.5703, 0.7271, 0.7757], ["O", 0.8515, 0.7218, 0.2931], ["O", 0.3212, 0.6855, 0.2671], ["Ta", 0.3933, 0.2226, 0.5978], ["O", 0.2128, 0.8039, 0.6477], ["O", 0.6838, 0.4689, 0.4109], ["Ta", 0.8836, 0.3066, 0.5226], ["O", 0.6899, 0.832, 0.6956], ["O", 0.2912, 0.4693, 0.1887], ["O", 0.7049, 0.2879, 0.2455], ["O", 0.9004, 0.8408, 0.6285], ["Ta", 0.7744, 0.7913, 0.9838], ["O", 0.9524, 0.7411, 0.0548], ["O", 0.5015, 0.3991, 0.2688], ["Ta", 0.4579, 0.7435, 0.2085], ["O", 0.4712, 0.5972, 0.1045], ["O", 0.4872, 0.8854, 0.2766], ["Ta", 0.2605, 0.1254, 0.8763], ["O", 0.4049, 0.3574, 0.72], ["O", 0.0832, 0.5535, 0.1145], ["O", 0.7234, 0.2478, 0.4876], ["O", 0.6259, 0.8004, 0.9156], ["O", 0.9674, 0.9864, 0.7765], ["O", 0.0173, 0.4064, 0.5453], ["O", 0.0184, 0.5447, 0.8827], ["O", 0.598, 0.6759, 0.281], ["Ta", 0.0727, 0.6571, 0.9777], ["O", 0.0907, 0.1316, 0.9464], ["Ta", 0.4364, 0.4306, 0.1232], ["O", 0.1748, 0.432, 0.7074], ["O", 0.0301, 0.2578, 0.1302], ["O", 0.2095, 0.9746, 0.8217], ["O", 0.5816, 0.0646, 0.0923], ["Ta", 0.1854, 0.5847, 0.2396], ["O", 0.9113, 0.3433, 0.3612], ["Ta", 0.6508, 0.0804, 0.5142], ["O", 0.2696, 0.0666, 0.0475], ["O", 0.3637, 0.4764, 0.9641], ["O", 0.7618, 0.0105, 0.4223], ["O", 0.7981, 0.8732, 0.1267], ["O", 0.1479, 0.5185, 0.3793], ["Ta", 0.4349, 0.016, 0.376], ["Ta", 0.9004, 0.4626, 0.7805], ["O", 0.0196, 0.9, 0.3782], ["O", 0.2921, 0.1617, 0.7171], ["Ta", 0.8629, 0.2855, 0.2202], ["Ta", 0.1738, 0.4474, 0.5388], ["O", 0.7841, 0.4785, 0.8859], ["Ta", 0.3242, 0.6924, 0.675], ["O", 0.8482, 0.159, 0.9769], ["O", 0.0198, 0.9536, 0.1487], ["Ta", 0.1582, 0.9757, 0.4293], ["O", 0.5993, 0.4177, 0.0521], ["O", 0.4183, 0.1112, 0.9088], ["Ta", 0.7404, 0.4824, 0.0497], ["O", 0.7622, 0.0444, 0.6499], ["O", 0.3438, 0.1044, 0.4877], ["O", 0.8668, 0.1288, 0.2222], ["O", 0.981, 0.3308, 0.8347], ["O", 0.7665, 0.9645, 0.918], ["Ta", 0.9779, 0.2426, 0.9718], ["Ta", 0.3923, 0.655, 0.9552], ["O", 0.7664, 0.6677, 0.4916], ["O", 0.2976, 0.9074, 0.3956], ["Lu", 0.7587, 0.0491, 0.0946], ["O", 0.7801, 0.5125, 0.2108], ["Ta", 0.4323, 0.1147, 0.0793], ["Ta", 0.2959, 0.415, 0.8153], ["O", 0.5281, 0.6009, 0.872], ["Lu", 0.1237, 0.0981, 0.153], ["Ta", 0.1029, 0.8936, 0.7427], ["Ta", 0.5996, 0.3298, 0.3837], ["O", 0.233, 0.6769, 0.0056], ["O", 0.533, 0.1505, 0.6267], ["O", 0.2387, 0.2906, 0.9021], ["O", 0.5574, 0.1458, 0.3806], ["Ta", 0.8116, 0.9378, 0.7662], ["O", 0.8484, 0.7758, 0.8383], ["O", 0.4184, 0.2732, 0.0821], ["Ta", 0.8034, 0.7012, 0.6416], ["O", 0.8277, 0.375, 0.6637], ["O", 0.8603, 0.3659, 0.0655], ["O", 0.2736, 0.5828, 0.5685], ["O", 0.9458, 0.1679, 0.5444], ["Lu", 0.9105, 0.9888, 0.5152], ["O", 0.7315, 0.6447, 0.0375], ["O", 0.4767, 0.7162, 0.63], ["O", 0.1015, 0.9848, 0.5823], ["O", 0.1425, 0.1, 0.3368], ["O", 0.4872, 0.3301, 0.4968], ["O", 0.6838, 0.6192, 0.7173], ["O", 0.5424, 0.9609, 0.4928], ["O", 0.261, 0.3218, 0.5167], ["O", 0.4257, 0.7926, 0.0586], ["O", 0.0842, 0.7734, 0.8482], ["O", 0.92, 0.5954, 0.6804], ["O", 0.3838, 0.0888, 0.237], ["O", 0.4044, 0.7709, 0.8254]]}, "structure_after_r2scan": {"lattice_angstrom": [[11.429, 0.059, -0.201], [0.059, 12.273, 0.039], [-0.201, 0.039, 11.302]], "sites_fractional": [["O", 0.2831, 0.592, 0.8111], ["Ta", 0.7521, 0.617, 0.3244], ["Ta", 0.9708, 0.8281, 0.2089], ["O", 0.1065, 0.737, 0.2308], ["Ta", 0.5657, 0.721, 0.7675], ["O", 0.8685, 0.6976, 0.268], ["O", 0.3325, 0.6828, 0.2758], ["Ta", 0.4117, 0.2577, 0.5878], ["O", 0.1926, 0.7963, 0.6542], ["O", 0.7212, 0.4731, 0.4256], ["Ta", 0.8921, 0.2902, 0.5257], ["O", 0.6778, 0.8275, 0.6922], ["O", 0.2957, 0.4756, 0.1936], ["O", 0.6982, 0.286, 0.2528], ["O", 0.8838, 0.8469, 0.6132], ["Ta", 0.7833, 0.7729, 0.9773], ["O", 0.9543, 0.7392, 0.0402], ["O", 0.5234, 0.433, 0.275], ["Ta", 0.4627, 0.7423, 0.2125], ["O", 0.4728, 0.5966, 0.1085], ["O", 0.4735, 0.8825, 0.2882], ["Ta", 0.2469, 0.1377, 0.8561], ["O", 0.3949, 0.3614, 0.7212], ["O", 0.0699, 0.5533, 0.1179], ["O", 0.7245, 0.2503, 0.4915], ["O", 0.6249, 0.7801, 0.9154], ["O", 0.9674, 0.9572, 0.7891], ["O", 0.0137, 0.4, 0.517], ["O", 0.0347, 0.554, 0.8723], ["O", 0.6141, 0.6871, 0.274], ["Ta", 0.079, 0.6551, 0.9811], ["O", 0.0762, 0.1371, 0.884], ["Ta", 0.4379, 0.4366, 0.127], ["O", 0.1556, 0.4389, 0.7028], ["O", 0.021, 0.2082, 0.1262], ["O", 0.2314, 0.9802, 0.8274], ["O", 0.5565, 0.0615, 0.0923], ["Ta", 0.1867, 0.5952, 0.2314], ["O", 0.9218, 0.2851, 0.3541], ["Ta", 0.6523, 0.0905, 0.5163], ["O", 0.2443, 0.1046, 0.0364], ["O", 0.3641, 0.4711, 0.9638], ["O", 0.7728, 0.0312, 0.4375], ["O", 0.8052, 0.8665, 0.1192], ["O", 0.144, 0.5321, 0.373], ["Ta", 0.441, 0.0122, 0.3775], ["Ta", 0.9165, 0.463, 0.7813], ["O", 0.9654, 0.8876, 0.3559], ["O", 0.2676, 0.1569, 0.6774], ["Ta", 0.8522, 0.2497, 0.2113], ["Ta", 0.1652, 0.4558, 0.5271], ["O", 0.7951, 0.4784, 0.8794], ["Ta", 0.3084, 0.6913, 0.6781], ["O", 0.8319, 0.1447, 0.9561], ["O", 0.0473, 0.9465, 0.1401], ["Ta", 0.2158, 0.0691, 0.5209], ["O", 0.5978, 0.424, 0.0441], ["O", 0.4063, 0.138, 0.9089], ["Ta", 0.7459, 0.4742, 0.0474], ["O", 0.7478, 0.049, 0.6676], ["O", 0.3569, 0.1491, 0.4706], ["O", 0.8302, 0.104, 0.206], ["O", 0.9872, 0.3453, 0.8689], ["O", 0.7592, 0.9367, 0.9078], ["Ta", 0.9676, 0.2203, 0.9631], ["Ta", 0.3944, 0.6488, 0.9564], ["O", 0.7732, 0.6756, 0.4828], ["O", 0.3034, 0.9546, 0.4594], ["Lu", 0.7362, 0.029, 0.0658], ["O", 0.7759, 0.5003, 0.2108], ["Ta", 0.4128, 0.1308, 0.0831], ["Ta", 0.2833, 0.4219, 0.8148], ["O", 0.5215, 0.5962, 0.8632], ["Lu", 0.1423, 0.0794, 0.1939], ["Ta", 0.1156, 0.8937, 0.7653], ["Ta", 0.6274, 0.3595, 0.3834], ["O", 0.2407, 0.6538, 0.0368], ["O", 0.5381, 0.1727, 0.6304], ["O", 0.231, 0.2957, 0.885], ["O", 0.5552, 0.1281, 0.3703], ["Ta", 0.8037, 0.9279, 0.7503], ["O", 0.8487, 0.7592, 0.8244], ["O", 0.4231, 0.2787, 0.1154], ["Ta", 0.8073, 0.7018, 0.6417], ["O", 0.852, 0.3656, 0.6681], ["O", 0.8497, 0.3424, 0.0664], ["O", 0.2598, 0.5841, 0.5724], ["O", 0.957, 0.1632, 0.5694], ["Lu", 0.9409, 0.9866, 0.4989], ["O", 0.7477, 0.6309, 0.0298], ["O", 0.4591, 0.716, 0.624], ["O", 0.1107, 0.9843, 0.6094], ["O", 0.1155, 0.0937, 0.3923], ["O", 0.503, 0.3457, 0.4924], ["O", 0.6787, 0.6237, 0.7029], ["O", 0.5428, 0.9736, 0.512], ["O", 0.2642, 0.3435, 0.5064], ["O", 0.4267, 0.7839, 0.0577], ["O", 0.1141, 0.7781, 0.8745], ["O", 0.9175, 0.5902, 0.6712], ["O", 0.3473, 0.0726, 0.2337], ["O", 0.3963, 0.762, 0.8266]]}, "run_times": ["r²SCAN and HSE06 on the channel's crystal in our DFT code (4 atoms): 11 s on 16 vCPUs (Intel Xeon).", "melt, quench and vibrations of the glass with PET-MAD, 6 runs (102 atoms): 1,848 to 4,160 s each on 4 vCPUs (AMD EPYC).", "r²SCAN relaxation of the glass in our DFT code, 6 runs (102 atoms): 271 to 751 s each on 16 vCPUs (Intel Xeon).", "levels of the glass in our DFT code, once with HSE06 and twice with dielectric-dependent PBE0, 6 runs (102 atoms): 366 to 1,119 s each on 16 vCPUs (Intel Xeon).", "melt and quench of the insulator on the channel with PET-MAD, 10 runs (279 atoms): 1,160 to 2,276 s each on 16 vCPUs (AMD EPYC).", "r²SCAN relaxation of the stack in our DFT code, 10 runs (369 atoms): 397 to 1,451 s each on 16 vCPUs (Intel Xeon)."]}